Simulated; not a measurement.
{"formula": "Ti6PdGe2", "space_group": "P-62m", "property": "electric field gradients and quadrupole couplings", "method": {"name": "r²SCAN", "program": "our DFT code", "known_error": "In our tests on 74 crystals, none a known magnet or with a U, 83 quadrupole couplings lay typically 10% from the measured ones, but small ones can be far off, and in four salts with nearly degenerate d orbitals Fe's Mössbauer splittings were mostly 1.6 to 3 times too large."}, "notes": ["The gradients are for atoms at rest. Vzz is the tensor's principal value of largest size. A coupling is the size of eQVzz/h, for the isotope's tabulated quadrupole moment Q (Stone, IAEA, INDC(NDS)-0833, 2021). A site's number counts its element's sites in the structure's order.", "The gradient at Pd is what is left of large parts that cancel. In our repeats of gradients over 0.3 × 10²¹ V/m² that passed our other checks, our DFT code's and VASP's sizes differed by over a quarter at 3 of 36 sites of Pd and 12 of 55 of Pt.", "The remaining notes are on the crystal's structure and ground state.", "r²SCAN can give a metal moments that are too large, or that the real one lacks, and can choose the wrong order."], "caution": "Some of these results are doubtful; see the notes after them.", "structure": {"cell": {"a": 7.191, "c": 3.306}, "sites": [["Ti", "3f", 0.4082, 0, 0], ["Ti", "3g", 0.7321, 0, 0.5], ["Pd", "1a", 0, 0, 0], ["Ge", "2d", "1/3", "2/3", 0.5]], "relaxed_in": "r²SCAN", "starting_structure": "a guess, made by putting other elements into a structure that a learned potential had relaxed, and scaling its cell"}, "values": {"sites": {"Ti1": {"Vzz_1e21_V_per_m2": 2.48, "asymmetry": 0.39, "Vzz_axis": "at right angles to c", "isotope": "49Ti", "quadrupole_coupling_size_MHz": 14.8, "highest_NQR_line_MHz": 3.12}, "Ti2": {"Vzz_1e21_V_per_m2": -1.55, "asymmetry": 0.68, "Vzz_axis": "along c", "isotope": "49Ti", "quadrupole_coupling_size_MHz": 9.25, "highest_NQR_line_MHz": 1.88}, "Pd": {"Vzz_1e21_V_per_m2": 18.2, "asymmetry": 0.06, "isotope": "105Pd", "quadrupole_coupling_size_MHz": 291, "highest_NQR_line_MHz": 87.3}, "Ge": {"Vzz_1e21_V_per_m2": 8.72, "asymmetry": 0.03, "isotope": "73Ge", "quadrupole_coupling_size_MHz": 41.3, "highest_NQR_line_MHz": 6.88}}}, "ground_state": {"method": "r²SCAN", "program": "our DFT code", "energy_above_hull_meV_per_atom": 69, "magnetic_order": "antiferromagnetic"}, "notes_on_the_results": {"notes": ["At Pd and Ge, a coarser mesh of k-points may change the gradient by up to a quarter, or by 0.04 × 10²¹ V/m² where it is small.", "The gradients are those of the magnetic state, whose order, uneven filling of the orbitals or slight distortion can give a site a gradient or an asymmetry that the structure's symmetry forbids. Where it makes a site's atoms differ, the largest is given. Vzz runs from +2.35 to +2.48 at Ti1 and from −1.55 to −1.45 at Ti2. An NQR line leaves out the hyperfine field of that order, which would split it."]}, "run_times": {"this_property": ["Our DFT code, r²SCAN single point with electric field gradients, 2 runs (18 atoms, spin-polarised): 79 s (300 k-points) and 2.0 min (720 k-points) on 16 vCPUs (AMD EPYC)."]}}